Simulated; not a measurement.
{"formula": "Cu3Zn(OH)6Cl2", "space_group": "R-3m", "property": "band gap", "method": {"name": "HSE06, without phonons or spin–orbit coupling", "program": "dft", "known_error": "In our tests on nine magnetic oxides of copper, HSE06's gap was always wider than the measured one, by 1.4 eV on average."}, "notes": ["Whether the gap is direct is judged in the zone of the magnetic cell, which is twice as large as the crystal's primitive cell and folds its bands.", "Excitations within a partly filled d shell can absorb light far below this gap.", "The remaining notes are on the crystal's structure and ground state.", "r²SCAN can choose the wrong magnetic order, or give one to a crystal that really has none."], "caution": "The crystal's structure or ground state is in some doubt; see the notes after the results.", "values": {"band_gap_eV": 3.92, "gap_type": "direct", "least_direct_gap_eV": 3.92, "sizes_of_the_largest_moments_within_atomic_spheres_μB": {"Cu": 0.77}}, "structure": {"cell": {"a": 6.863, "c": 13.907}, "sites": [["Cu", "9d", 0.5, 0, 0.5], ["Zn", "3a", 0, 0, 0], ["O", "18h", 0.1265, 0.8735, 0.1067], ["H", "18h", 0.1319, 0.8681, 0.5888], ["Cl", "6c", 0, 0, 0.3112]], "relaxed_in": "r²SCAN", "starting_structure": "a measured one from the Crystallography Open Database"}, "ground_state": {"method": "r²SCAN", "program": "dft", "energy_above_hull_meV_per_atom": 0, "band_gap_eV": 1.41, "magnetic_order": "antiferromagnetic"}, "notes_on_the_results": {"notes": ["The remaining notes are on the crystal's structure and ground state.", "Learned potentials relaxed some other structures of this formula and put them higher, and DFT didn't calculate them, so one may still be lower.", "A non-collinear magnetic order, of which none was calculated, is likely to be lower.", "In its magnetic order, a distortion strains the crystal by up to 0.3% and shifts atoms by up to 0.02 Å, which is averaged out in the structure that is given."]}, "run_times": {"this_property": ["HSE06 single point with band energies (36 atoms, 24 k-points, bands at 4 k-points, spin-polarised): 87 s on 16 vCPUs (AMD EPYC)."]}}